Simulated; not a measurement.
{"formula": "Sr(NO3)2", "space_group": "Pa-3", "property": "the electronic and static permittivities, Born charges and optical vibrations at Γ", "method": {"name": "the dielectric response, starting from the crystal as relaxed in BLYP", "program": "our DFT code", "run_in": "BLYP", "as_run": ["Our DFT code calculated the response to a field and the vibrations at Γ by perturbation theory in BLYP, for the relaxed crystal."], "by_quantity": ["birefringence: BLYP, of the electrons alone, at long wavelengths; in size", "refractive index: BLYP, of the electrons alone, at long wavelengths"], "in_general": "Perturbation theory gives the electronic permittivity and, except in most magnets, the Born charges. Where it can't take the ground state's functional, another stands in. Harmonic vibrations give the ions' part. Against measurements, r²SCAN's electronic permittivity was typically 5% off (HSE06's 2%), at worst 31% high or 66% low, and the top frequency 3%. Across 120 crystals, r²SCAN's static permittivity was typically 4% off below 20, and 21% above. Our DFT code gives the electrons' response and force constants. A repeat uses VASP. Our own scripts take slopes where runs give only forces or Berry phases, impose symmetry and sum rules, find the modes, and apply Gonze and Lee's formulas."}, "notes": ["Our DFT code calculated the response to a field and the vibrations at Γ by perturbation theory in BLYP, for the relaxed crystal."], "structure": {"cell": {"a": 8.03}, "sites": [["Sr", "4a", 0, 0, 0], ["N", "8c", 0.3416, 0.3416, 0.3416], ["O", "24d", 0.03, 0.7315, 0.7859]], "relaxed_in": "BLYP", "starting_structure": "a measured one from the Crystallography Open Database"}, "values": {"electronic_permittivity": 2.44, "static_permittivity": 7.6, "refractive_index": 1.561, "birefringence": 0, "lowest_optical_vibration_at_Γ_in_cm⁻¹": 34, "highest_vibration_at_Γ_without_the_longitudinal_shift_in_cm⁻¹": 1350, "highest_vibration_at_Γ_with_the_longitudinal_shift_in_cm⁻¹": 1367}, "notes_on_the_results": {"notes": ["Electronic permittivity ε∞, with the ions held: 2.44. Well below the gap and above the vibrations, the mean gives a refractive index of 1.561.", "Born charges in e, as means over directions: Sr +2.49 (principal values +2.12, +2.68 and +2.68), N +1.83 (principal values +0.18, +2.65 and +2.65), O −1.03 (principal values −1.81, −0.93 and −0.33).", "Static permittivity, with the ions free and the cell held: 7.56. Of the 5.12 that the ions add to the mean, 1.27 comes from the vibration at 132 cm⁻¹ (kinetic energy 52% O, 35% Sr and 13% N), 1.20 from that at 101 cm⁻¹ (57% O, 32% Sr and 11% N) and 0.85 from that at 106 cm⁻¹ (49% Sr and 47% O). The lowest vibration that adds 0.1 or more is at 34 cm⁻¹ (58% O and 34% Sr), and adds 0.63. The polar vibrations' mean frequency, weighted by what each adds and taken over inverse squares, is 73 cm⁻¹.", "Optical vibrations at Γ, without the longitudinal shift, run from 34 to 1350 cm⁻¹, and number 105. The lowest one's kinetic energy is 58% O and 34% Sr, and the highest one's 71% N and 29% O. With the field that a long polar wave brings, the highest frequency in any direction is 1367 cm⁻¹."]}, "run_times": {"this_calculation": ["Our DFT code, BLYP DFPT Γ-point phonons, permittivity and Born charges with their ground state (36 atoms, 3×3×3 k-mesh): 98 s on 16 vCPUs (AMD EPYC)."]}}